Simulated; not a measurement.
{"formula": "Ca4PS2Cl", "space_group": "I4/mmm", "property": "spin–orbit splittings at the band edges", "method": {"name": "r²SCAN with spin–orbit coupling", "program": "dft", "known_error": "In our tests on 11 semiconductors with no atom heavier than tellurium, r²SCAN's split-off energies were typically 5% under the measured ones (in Carrier and Wei, arXiv:cond-mat/0403409), while its gaps are usually too narrow, and its spin splittings have had only one test against measurement (Sakano et al., arXiv:1205.3005)."}, "notes": ["The bands, and so the gap, were made self-consistent with spin–orbit coupling, with no atom moved.", "The crystal has an inversion, which with time reversal keeps every level twofold, so no band's spins are split.", "Coordinates of k are in the reciprocal axes of the conventional cell.", "The remaining notes are on the crystal's structure and ground state.", "The gap in r²SCAN is typically 20 to 30% too narrow, by our tests."], "structure": {"cell": {"a": 5.725, "c": 11.644}, "sites": [["Ca", "4c", 0, 0.5, 0], ["Ca", "4e", 0, 0, 0.2363], ["P", "2a", 0, 0, 0], ["S", "4d", 0, 0.5, 0.25], ["Cl", "2b", 0, 0, 0.5]], "relaxed_in": "r²SCAN", "starting_structure": "a calculated one from the Alexandria database"}, "values": {"r²SCAN_gap_without_the_coupling_eV": 1.8, "r²SCAN_gap_with_the_coupling_eV": 1.79, "valence_top_at": "zone-boundary point k = (0, 0, 1)", "conduction_bottom_at": "Γ", "valence_spin_splitting_meV": 0, "valence_spin_splitting_coefficient_α_eV_Å": 0, "conduction_spin_splitting_meV": 0, "conduction_spin_splitting_coefficient_α_eV_Å": 0}, "ground_state": {"method": "r²SCAN", "program": "dft", "energy_above_hull_meV_per_atom": 10, "magnetic_order": "none"}, "notes_on_the_results": {"notes": ["Without the coupling, neither edge is a threefold level that lies clear of the other bands, so no split-off energy is given."]}, "run_times": {"this_property": ["r²SCAN+SOC single point with band energies (8 atoms, 75 k-points, with a search for the band edges over many further k-points): 10 s on 16 vCPUs (Intel Xeon)."]}}